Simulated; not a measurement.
{"property": "segregation of a dopant, solute or vacancy to a planar fault", "host": "Au", "host_structure": "fcc", "fault": "coherent twin boundary on (1 1 1)", "guest": "Ta on a site of Au", "series": ["Guests on sites of Au at the coherent twin boundary on (1 1 1) in fcc Au"], "definition": "A segregation energy is that of the cell with the guest at a site, less that with it at the reference, 7.2 Å from the fault's middle. A negative one means that the fault binds the guest.", "method": "r²SCAN, with plane waves and PAW, in a fixed periodic cell of 168 sites, in which the faults lie 17 Å apart and the guest 10.1 Å from its images. The learned potential PET-MAD, which knows no charge, relaxed 12 starts, with the guest or its neighbours pushed off each site. r²SCAN relaxed every atom, from each ideal site, keeping each start's symmetry. The plane waves faded out smoothly about a cutoff of 420 eV, with Gaussian smearing of 0.2 eV, and energies are taken to zero width. It was relaxed on 4×4×1 k-points, and its energy is on 6×6×2. The DFT code's search for lower electronic states ran on each final structure, on the coarser mesh, and included magnetic ones. PBEsol and RPBE repeated the main sites as single points on r²SCAN's structures, at 330 and 330 eV. The structures were scaled by 0.990 for PBEsol and 1.018 for RPBE, which brings the pure host to that functional's own volume. There is no spin–orbit coupling, and no vibration or temperature. Neighbours are listed out to 3.56 Å, or to 1.22 times the nearest one's distance if that is more.", "known_errors": "No segregation energy has been checked directly. The changes that they imply in an intrinsic fault's energy missed their check against four measured alloys of Cu and Ag, with 5 to 10% of solute: all fell, as measured, but the median error was 75% (8 mJ/m²), and the three of Cu fell too far. Wider or longer cells, or denser k-meshes, moved the energies of ten substitutional solutes in nonmagnetic elemental metals by 0.005 eV (5%) on average, and at most by 0.02. Larger cells weren't tried in compounds. A search with three times the starts and no symmetry changed one of 13 cases drawn at random, none of them an interstitial, by over 0.01 eV. That was Ni in TiN, by 0.06, which can leave its site in several directions. A metal's expansion is an estimate, corrected by the finer mesh's stress and a guessed stiffness, and can differ by 0.05 Å from its relaxed structure's.", "segregation_energy_on_the_site_nearest_the_fault's_middle_eV": {"r2SCAN": 0.078, "PBEsol": 0.073, "RPBE": 0.064}, "agreement": "The methods agree on the sign. They span 0.014, or 20% of their mean size.", "lowest_site_near_the_fault": {"height_ang": -2.39, "segregation_energy_eV": {"r2SCAN": 0.016, "PBEsol": 0.022, "RPBE": 0.013}}, "sites": [{"height_ang": 0.0, "segregation_energy_eV": {"r2SCAN": 0.078, "PBEsol": 0.073, "RPBE": 0.064}, "r2SCAN": {"without_the_guest": {"stacking": "hexagonal", "neighbours_ang": "6 Au at 2.916, 6 Au at 2.927", "bader_charge_e": 0.0}, "neighbours_ang": "6 Au at 2.870, 6 Au at 2.876", "move_off_the_site_ang": 0.0, "bader_charge_e": 1.72, "segregation_on_the_coarser_mesh_eV": 0.023}}, {"height_ang": -2.39, "segregation_energy_eV": {"r2SCAN": 0.016, "PBEsol": 0.022, "RPBE": 0.013}, "r2SCAN": {"without_the_guest": {"stacking": "cubic", "neighbours_ang": "9 Au at 2.916, 3 Au at 2.927", "bader_charge_e": 0.0}, "neighbours_ang": "12 Au at 2.871", "move_off_the_site_ang": 0.0, "bader_charge_e": 1.72, "segregation_on_the_coarser_mesh_eV": -0.001}}, {"height_ang": -4.78, "segregation_energy_eV": {"r2SCAN": 0.003}, "r2SCAN": {"without_the_guest": {"stacking": "cubic", "neighbours_ang": "12 Au at 2.917", "bader_charge_e": 0.0}, "neighbours_ang": "12 Au at 2.869", "move_off_the_site_ang": 0.0, "bader_charge_e": 1.72, "segregation_on_the_coarser_mesh_eV": 0.004}}, {"height_ang": -7.16, "role": "the reference", "stands_at_eV": 0.0, "r2SCAN": {"without_the_guest": {"stacking": "cubic", "neighbours_ang": "12 Au at 2.917", "bader_charge_e": 0.0}, "neighbours_ang": "12 Au at 2.870", "move_off_the_site_ang": 0.0, "bader_charge_e": 1.72}}], "change_in_the_fault's_energy_for_each_percent_of_those_sites_mJ_per_m2": {"about": "It's an estimate for dilute guests spread at random, with no segregation. One part sums the energies on the 3 atomic planes of Au nearest the fault, and is uncertain by about 0.3, from the reference alone. The other is from the clean fault's energies in the DFT code under biaxial strains of ±2%, as each per cent changes the lattice by +0%, taken as alike along all axes.", "r2SCAN": 2.4, "its_parts": {"from_the_sites": 2.4, "from_the_lattice": 0.0}}, "relaxation_volume_at_the_reference_from_the_cell's_pressure_r2SCAN_ang3": 0.0, "clean_fault_r2SCAN": {"energy_mJ_per_m2": 15.0, "expansion_along_the_normal_ang": 0.02, "volume_for_each_site_ang3": 17.57}, "perfect_crystal_r2SCAN": {"space_group": "Fm-3m (225)", "unstrained_cell_to_which_the_indices_refer": {"a_ang": 4.124, "b_ang": 4.124, "c_ang": 4.124, "alpha": 90.0, "beta": 90.0, "gamma": 90.0}, "bulk_modulus_at_fixed_shape_and_sites_GPa": 154}, "structures_r2SCAN": {"about": "The atoms are those nearest the guest, in Å from it, with z along the fault's normal.", "cell_ang": [[8.749, -5.051, 0.0], [0.0, 10.103, 0.0], [0.0, 0.0, 33.4]], "at_a_height_of_0.0_ang": ["Ta 0.000 0.000 0.000", "Au 1.425 2.491 0.000", "Au 2.870 -0.011 0.000", "Au -1.445 -2.480 0.000", "Au 1.445 -2.480 0.000", "Au -2.870 -0.011 0.000", "Au -1.425 2.491 0.000", "Au 1.432 0.827 -2.353", "Au 1.432 0.827 2.353", "Au 0.000 -1.654 -2.353", "Au 0.000 -1.654 2.353", "Au -1.432 0.827 -2.353", "Au -1.432 0.827 2.353", "Au -2.947 -1.701 -2.411", "Au -2.947 -1.701 2.411", "Au 2.947 -1.701 -2.411", "Au 2.947 -1.701 2.411", "Au 0.000 3.403 -2.411", "Au 0.000 3.403 2.411", "Au 4.364 2.519 0.000", "Au 0.000 -5.039 0.000", "Au -4.364 2.519 0.000", "Au 2.907 3.366 -2.392", "Au 2.907 3.366 2.392", "Au 4.368 0.835 -2.392", "Au 4.368 0.835 2.392", "Au -1.461 -4.200 -2.392", "Au -1.461 -4.200 2.392", "Au 1.461 -4.200 -2.392", "Au 1.461 -4.200 2.392"], "at_the_reference": ["Ta 0.000 0.000 0.000", "Au 1.435 0.828 -2.342", "Au -1.435 -0.828 2.342", "Au 1.435 -0.828 2.342", "Au 0.000 -1.657 -2.342", "Au 0.000 1.657 2.342", "Au -1.435 0.828 -2.342", "Au 1.435 2.486 0.000", "Au 2.871 0.000 0.000", "Au -1.435 -2.486 0.000", "Au 1.435 -2.486 0.000", "Au -2.871 0.000 0.000", "Au -1.435 2.486 0.000", "Au 2.952 1.704 2.406", "Au -2.952 -1.704 -2.406", "Au 0.000 -3.408 2.406", "Au 2.952 -1.704 -2.406", "Au -2.952 1.704 2.406", "Au 0.000 3.408 -2.406", "Au -4.366 -0.831 2.378", "Au 2.902 3.366 -2.378", "Au -2.903 -3.366 2.378", "Au 4.366 0.831 -2.378", "Au -1.464 -4.196 -2.378", "Au 2.903 -3.366 2.378", "Au 1.464 -4.196 -2.378", "Au 4.366 -0.831 2.378", "Au -4.366 0.831 -2.378", "Au -1.464 4.197 2.378", "Au -2.902 3.366 -2.378"]}, "run_times": ["r²SCAN relaxation of the perfect crystal, in the DFT code (1 atoms): 12 s on 8 vCPUs (AMD EPYC).", "r²SCAN relaxation of a fault, with single points of it and of the perfect crystal, in the DFT code, in which at least one calculation stopped for want of memory (14 atoms): 429 s on 16 vCPUs (AMD EPYC).", "a search of a guest's sites and forms on the learned potential PET-MAD (168 atoms): 48 s on 16 vCPUs (AMD EPYC).", "r²SCAN runs of the wide cell without a guest, in the DFT code, 2 runs (168 atoms): 122 to 431 s each on 16 vCPUs (AMD EPYC, AMD EPYC 9755).", "r²SCAN relaxation and single point of a guest at one site, in the DFT code, 4 runs (168 atoms): 1,900 to 5,632 s each on 16 vCPUs (AMD EPYC, AMD EPYC 9755, Intel Xeon 6975P-C).", "PBEsol search for the perfect crystal's volume, in the DFT code (1 atoms): 5 s on 8 vCPUs (AMD EPYC).", "PBEsol single points on r²SCAN's structures, in the DFT code, 3 runs (168 atoms): 499 to 1,626 s each on 16 vCPUs (AMD EPYC 9755, Intel Xeon, Intel Xeon 6975P-C).", "RPBE search for the perfect crystal's volume, in the DFT code (1 atoms): 5 s on 8 vCPUs (AMD EPYC).", "RPBE single points on r²SCAN's structures, in the DFT code, 3 runs (168 atoms): 662 to 871 s each on 16 vCPUs (AMD EPYC 9755, Intel Xeon 6975P-C, Intel Xeon Platinum 8488C)."]}